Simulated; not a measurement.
{"formula": "Sc3Ga5O12", "space_group": "Ia-3d", "property": "point defect", "of": {"defect": "interstitial H"}, "method": {"name": "DD-RSH-CAM supercell at one k-point, with the atoms held where r²SCAN left them after a search in PBEsol, and corrected for its size", "program": "VASP 6.6.1, with our DFT code for the band gap and the permittivities, and pydefect 0.10.1 for the correction", "known_error": "Hydrogen's levels were 0.13 eV from measured ones on average in eight semiconductors, though in wide gaps it came out deep where a shallow state is also seen."}, "notes": ["Charges from +1 to −1 were calculated, in a supercell of 80 atoms whose images lie 10.3 Å apart. There, at one mean-value k-point, away from Γ, VASP relaxed ten defect structures with PBEsol, and then, with r²SCAN, the best at each charge that the defect held. A relaxation stops, often at its first step in the second functional, once it is predicted to gain under 4 meV more in the first or 8 meV in the second, and that gain is counted. One that runs out of steps may have up to 50 meV left. The size correction (after Kumagai and Oba) uses a static permittivity of 21.", "VASP then ran DD-RSH-CAM on four of the defect's structures and on the perfect cell, with the atoms held. Those are the states that were stable in r²SCAN or might become so, and the hybrid hasn't tested any other charge. The valence-band top is the perfect cell's highest level, moved by r²SCAN's step from its k-point to the true top, and the gap of 6.7 eV is DD-RSH-CAM's by our DFT code. DD-RSH-CAM's share of exact exchange falls from 100% at short range to 24% at long range, which is the inverse of the crystal's electronic permittivity, and is half way between at 0.3 Å.", "Only its likeliest places were calculated, so a lower one may have been missed. Only the nearest neighbours are listed, so longer bonds may be left out.", "In our tests on nine oxides of Zn, Cd or main-group metals, DD-RSH-CAM's gap was always wider than the measured one, by 0.7 eV on average. So this gap may be too wide, and levels may lie nearer one edge or both than is given.", "The remaining notes are on the crystal's structure and ground state.", "The gap in r²SCAN is typically 20 to 30% too narrow, by our tests."], "values": {"host_band_gap_eV": 6.74, "stable_charges": [1, -1], "transition_levels": [{"charges": "+1/-1", "above_valence_band_eV": 5.39, "below_conduction_band_eV": 1.36}]}, "structure": {"cell": {"a": 11.95}, "sites": [["Sc", "24c", 0.125, 0, 0.25], ["Ga", "16a", 0, 0, 0], ["Ga", "24d", 0.375, 0, 0.25], ["O", "96h", 0.0242, 0.0596, 0.6519]], "relaxed_in": "r²SCAN", "starting_structure": "a calculated one from the Alexandria database"}, "ground_state": {"method": "r²SCAN", "program": "our DFT code", "energy_above_hull_meV_per_atom": 51, "magnetic_order": "none"}, "notes_on_the_results": {"notes": ["As the Fermi level rises through the gap, the defect's charge goes from +1 to −1. (+1/−1) lies 5.39 eV above the valence-band top and 1.36 eV below the conduction-band bottom. It takes more than one electron at once (negative U), and there the charge 0 lies 1.26 eV higher.", "Counting from the valence-band top, the study from r²SCAN's energies, in HSE06's gap of 5.4 eV, has (+1/−1) at 4.26 eV. That puts (+1/−1) 1.19 eV below HSE06's conduction-band bottom.", "At a charge of +1, it has 1 O at 1.08 Å. At a charge of −1, it has 2 Ga at 1.78 Å, 1 Sc at 2.06 Å and 3 O at 2.12 to 2.17 Å."]}, "run_times": {"this_property": ["Our DFT code, r²SCAN DFPT permittivity and Born charges with their ground state (80 atoms, 3×3×3 k-mesh, further k-points of its own for the field's response): 5 s on one H100 GPU.", "Our DFT code, RPA@r²SCAN dielectric matrix at one q-point with its ground state (80 atoms, 1 k-point, 3,559 empty bands, 100 eV screening cutoff): 6.3 min on 16 vCPUs (AMD EPYC).", "Our DFT code, DD-RSH-CAM single point (80 atoms, 2×2×2 k-mesh): 4.3 min on 16 vCPUs (AMD EPYC).", "Our DFT code, r²SCAN single point (80 atoms, 3×3×3 k-mesh): 19 s on 4 vCPUs (Intel Xeon 6975P-C).", "Our DFT code, HSE06 single point (80 atoms, 2×2×2 k-mesh): 4.2 min on 16 vCPUs (Intel Xeon).", "Our DFT code, r²SCAN single point with band energies (80 atoms, 3×3×3 k-mesh, bands at 4 k-points): 25 s on 4 vCPUs (Intel Xeon 6975P-C).", "Our DFT code, r²SCAN DFPT Γ-point phonons, permittivity and Born charges with their ground state (80 atoms, 3×3×3 k-mesh, further k-points of its own for the field's response): 11 s on one H100 GPU.", "pydefect, finite-size charge corrections, 19 runs: 2 to 3 s each on 4 vCPUs, summing to 45 s.", "Its runs, timed or not, include those on the perfect crystal, and the semilocal search for the defect's structures."]}}